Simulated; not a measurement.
{"formula": "FePd9Au2", "space_group": "P4/mmm", "property": "band gap", "method": {"name": "HSE06, without phonons or spin–orbit coupling", "program": "dft", "known_error": "In our tests HSE06 closed several narrow gaps, of up to 0.3 eV, and an optical one of 0.75 eV. A zero can also be false where the real crystal has a lower symmetry."}, "notes": ["The remaining notes are on the crystal's structure and ground state.", "r²SCAN puts the magnetic metals Cr, Fe and Co too low in energy beside many of their compounds, so one that has been made can seem unstable, most of all where that element is among its competing phases.", "r²SCAN can give a metal moments that are too large, or that the real one lacks, and can choose the wrong order."], "caution": "The crystal's structure or ground state is in some doubt; see the notes after the results.", "structure": {"cell": {"a": 3.936, "c": 11.741}, "sites": [["Fe", "1a", 0, 0, 0], ["Pd", "1c", 0.5, 0.5, 0], ["Pd", "2e", 0, 0.5, 0.5], ["Pd", "2h", 0.5, 0.5, 0.3276], ["Pd", "4i", 0, 0.5, 0.1566], ["Au", "2g", 0, 0, 0.3298]], "relaxed_in": "r²SCAN", "starting_structure": "a calculated one from the Alexandria database"}, "values": {"band_gap_eV": 0.0}, "ground_state": {"method": "r²SCAN", "program": "dft", "energy_above_hull_meV_per_atom": 9, "band_gap_eV": 0.0, "band_gap_with_spin_orbit_eV": 0.0, "magnetic_order": "antiferromagnetic", "kind_of_order_is_decided_in_this_method": false}, "notes_on_the_results": {"notes": ["The remaining notes are on the crystal's structure and ground state.", "The magnetic order is undecided, since the lowest states are too close to rank with confidence."]}, "run_times": {"this_property": ["HSE06 single point with band energies (24 atoms, 50 k-points, bands at 9 k-points, spin-polarised): 2.4 min on 32 vCPUs (AMD EPYC).", "HSE06 single point (24 atoms, 50 k-points, spin-polarised): 2.6 min on 16 vCPUs (AMD EPYC).", "Together these used 1.9 vCPU-hours."]}}